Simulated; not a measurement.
{"formula": "ZrTe5", "space_group": "Cmcm", "property": "Raman spectrum", "method": {"name": "harmonic modes at Γ, from force constants by displacements in r²SCAN+rVV10", "program": "The DFT code, with our own scripts for the modes and their symmetries", "known_error": "In our tests on 8 metals, half of 23 measured Raman lines were met within 2.1%, but three were 13 to 15% off."}, "notes": ["Only a few kinds of bond are examined in naming a mode's motion, so it may also stretch others.", "The lines' areas aren't calculated.", "The k-points can move a metal's low modes far: in our tests a denser mesh raised one by half in one metal, and made a large imaginary one real in another.", "The values leave out spin–orbit coupling."], "caution": "Some of these results are doubtful; see the notes after them.", "values": {"lines_allowed_by_symmetry": 18, "strongest_line_cm-1": null, "strongest_line_percent_of_area": null, "strongest_line_efficiency_1e-9_per_cm_per_sr": null, "total_efficiency_1e-9_per_cm_per_sr": null, "lines": [{"frequency_cm-1": 37, "symmetry": "B1g", "kinetic_energy_and_motion": "Te 82%, Zr 18%"}, {"frequency_cm-1": 38, "symmetry": "Ag", "kinetic_energy_and_motion": "Te 84%, Zr 16%"}, {"frequency_cm-1": 44, "symmetry": "B3g", "kinetic_energy_and_motion": "Te 97%"}, {"frequency_cm-1": 65, "symmetry": "B2g", "kinetic_energy_and_motion": "Te 100%; stretches Te–Te"}, {"frequency_cm-1": 78, "symmetry": "B3g", "kinetic_energy_and_motion": "Te 87%"}, {"frequency_cm-1": 81, "symmetry": "B2g", "kinetic_energy_and_motion": "Te 100%"}, {"frequency_cm-1": 95, "symmetry": "B3g", "kinetic_energy_and_motion": "Te 97%; stretches Te–Te"}, {"frequency_cm-1": 96, "symmetry": "B1g", "kinetic_energy_and_motion": "Te 100%"}, {"frequency_cm-1": 115, "symmetry": "Ag", "kinetic_energy_and_motion": "Te 98%"}, {"frequency_cm-1": 119, "symmetry": "B3g", "kinetic_energy_and_motion": "Te 99%"}, {"frequency_cm-1": 120, "symmetry": "Ag", "kinetic_energy_and_motion": "Te 99%"}, {"frequency_cm-1": 126, "symmetry": "B1g", "kinetic_energy_and_motion": "Te 100%; stretches Te–Te"}, {"frequency_cm-1": 147, "symmetry": "Ag", "kinetic_energy_and_motion": "Te 95%; stretches Te–Te"}, {"frequency_cm-1": 167, "symmetry": "B3g", "kinetic_energy_and_motion": "Te 98%; stretches Te–Te"}, {"frequency_cm-1": 181, "symmetry": "B1g", "kinetic_energy_and_motion": "Zr 82%, Te 18%"}, {"frequency_cm-1": 181, "symmetry": "Ag", "kinetic_energy_and_motion": "Te 82%, Zr 18%; stretches Te–Te"}, {"frequency_cm-1": 209, "symmetry": "B3g", "kinetic_energy_and_motion": "Zr 79%, Te 21%"}, {"frequency_cm-1": 234, "symmetry": "Ag", "kinetic_energy_and_motion": "Zr 58%, Te 42%"}], "optical_modes_by_where_symmetry_allows_them": {"Raman": "6Ag + 4B1g + 2B2g + 6B3g", "infrared": "5B1u + 5B2u + 3B3u", "neither Raman nor infrared": "2Au"}}, "structure": {"cell": {"a": 4.022, "b": 14.792, "c": 13.675}, "sites": [["Zr", "4c", 0, 0.1821, 0.25], ["Te", "4c", 0, 0.8324, 0.25], ["Te", "8f", 0, 0.2888, 0.0656], ["Te", "8f", 0, 0.4319, 0.6493]], "relaxed_in": "r²SCAN+rVV10", "starting_structure": "a calculated one from the Materials Project"}, "ground_state": {"method": "r²SCAN+rVV10", "program": "dft", "energy_above_hull_meV_per_atom": 0, "magnetic_order": "none"}, "notes_on_the_results": {"notes": ["In r²SCAN+rVV10 the crystal has no gap, so any laser would be in resonance.", "In its harmonic spectrum, by frozen waves, a mode at Γ or on the zone's boundary is too soft, beside the calculation's noise, to be sure of its frequency or that it's real.", "The remaining notes are on the crystal's structure and ground state.", "The ground state's bands, in r²SCAN+rVV10, touch or overlap only slightly, and that functional can close a real gap."]}, "run_times": {"this_property": ["r²SCAN+rVV10 finite-difference Γ-point phonons with their ground state (12 atoms, 240 k-points): 12 min on 16 vCPUs (AMD EPYC)."]}}